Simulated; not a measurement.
{"formula": "Sr2ZnFeO6", "space_group": "Fm-3m", "property": "optical response and colour of a metal", "method": {"name": "r²SCAN+U (U = 2.5 eV on Fe)", "program": "dft", "known_error": "In our tests on 21 metals, its reflectance near 633 nm missed the measured one by 4 percentage points in the median, but by 19 to 28 in copper, TiN and AuAl₂, and in an earlier test by 38 in VN."}, "notes": ["The spectrum is that of independent particles, without local fields or spin–orbit coupling. The free electrons' damping isn't calculated, but taken as 0.1 eV. The transitions between bands are smeared by 0.1 eV, and their lifetimes, which would smooth peaks and dips, are left out.", "A reflectance is a flat surface's at normal incidence, and the colour is that of its mirror reflection in daylight. They and ε are means over polarisations. The film is free-standing and has that mean ε, and the sunlight is AM1.5G. The sphere is far smaller than the wavelength, and a value for a range is a mean over photon energy. The dip is the lowest clear local minimum from 390 to 750 nm, and its place is only rough.", "These are the figures of the magnetic order that is given, and can change much with that order. The plasma energy and colour can be far off if the moments are false.", "The lowest plasmon is taken as the first energy at which ε₁ rises through zero with an ε₂ under 2, or under 5 if that zero is sharp. The strongest peak of energy loss can lie far higher.", "The remaining notes are on the crystal's structure and ground state.", "r²SCAN+U can choose the wrong magnetic order, or give one to a crystal that really has none."], "caution": "The crystal's structure or ground state is in some doubt; see the notes after the results.", "structure": {"cell": {"a": 7.744}, "sites": [["Sr", "8c", 0.25, 0.25, 0.25], ["Zn", "4a", 0, 0, 0], ["Fe", "4b", 0.5, 0.5, 0.5], ["O", "24e", 0.2609, 0, 0]], "relaxed_in": "r²SCAN+U (U = 2.5 eV on Fe)", "starting_structure": "a calculated one from the Open Quantum Materials Database"}, "values": {"unscreened_plasma_energy_of_free_electrons_eV": 2.2, "lowest_plasmon_eV": 4.65, "interband_onset_eV": null, "width_of_clear_window_above_plasmon_eV": 0.0, "reflectance_percent": {"450 nm": 27, "550 nm": 33, "633 nm": 43, "650 nm": 46}, "permittivity_at_633_nm": {"ε1": -0.52, "ε2": 9.9}, "dip_in_reflectance": {"wavelength_nm": 420, "reflectance_percent": 21}, "interband_ε2": {"0.5 eV": 8.5, "0.75 eV": 3.2, "1 eV": 1.4, "1.25 eV": 1.0, "1.5 eV": 6.3, "2 eV": 8.8, "3 eV": 4.6, "5 eV": 2.1}, "plasmonic_quality_−ε1/ε2_at_633_nm": 0.05, "colour_CIELAB": {"L*": 65, "a*": 2, "b*": 12, "C*": 12}, "sunlight_absorbed_by_an_opaque_piece_percent": 65, "daylight_through_a_10_nm_film_percent": 50, "absorption_of_a_small_sphere_in_water_um2_per_um3": {"400 to 700 nm": 24, "700 to 1350 nm": 3.8}, "mean_interband_ε2_from_800_to_2500_nm": 3.0}, "ground_state": {"method": "r²SCAN+U", "program": "dft", "energy_above_hull_meV_per_atom": 79, "magnetic_order": "ferromagnetic"}, "notes_on_the_results": {"notes": ["The mean ε₁ first rises through zero at 0.91 eV, but with an ε₂ of 2.5 that is too damped to count as a plasmon. With such a loss a zero counts only if its width is under a fifth of its energy, and this one's width is 0.19 eV, which depends on the assumed damping. The lowest zero that is sharp, or has little loss, is the plasmon at 4.65 eV.", "Up to 8 eV, the mean ε₂ of the transitions between bands has local peaks of 18 at 1.7 eV and 6.6 at 3.5 eV. It is already over 1 at 0.3 eV, the lowest energy that is looked at, so no onset is given. It is over 1 at the plasmon, so no clear window, in which it would stay under 1, opens there.", "Between 0.5 and 5 eV, a small sphere of it in water absorbs with its most prominent peak at 4.15 eV, where its cross-section for each volume is 76 μm² per μm³ and ε is −0.65 + 3.5i. The sphere's plasmon needs ε₁ near −3.5 and a small ε₂.", "The remaining notes are on the crystal's structure and ground state.", "The Fe ions lie on a symmetry axis and, by a rough count from the net moment, may have their d level partly filled. Uniform strains that split it led to no clearly lower state, but no run started from a Jahn–Teller distortion that alternates from ion to ion. So r²SCAN+U could have missed a gap that needs such a distortion, or an order of the orbitals or charges.", "The crystal comes out as a metal with its U, which suits insulators: a U favours moments, and an order of charges or orbitals that would open a gap can be missed."]}, "run_times": {"this_property": ["r²SCAN+U single point with independent-particle optics (10 atoms, 1,024 k-points, 98 bands, k·p interpolation between the k-points, spin-polarised): 72 s on 4 vCPUs (AMD EPYC)."]}}